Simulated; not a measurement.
{"formula": "Mg6PdBi2", "space_group": "P-62m", "property": "optical response and colour of a metal", "method": {"name": "r²SCAN", "program": "dft", "known_error": "In our tests on 21 metals, its reflectance near 633 nm missed the measured one by 4 percentage points in the median, but by 19 to 28 in copper, TiN and AuAl₂, and in an earlier test by 38 in VN."}, "notes": ["The spectrum is that of independent particles, without local fields or spin–orbit coupling. The free electrons' damping isn't calculated, but taken as 0.1 eV. The transitions between bands are smeared by 0.1 eV, and their lifetimes, which would smooth peaks and dips, are left out.", "A reflectance is a flat surface's at normal incidence, and the colour is that of its mirror reflection in daylight. They and ε are means over polarisations. The film is free-standing and has that mean ε, and the sunlight is AM1.5G. The sphere is far smaller than the wavelength, and a value for a range is a mean over photon energy.", "The lowest plasmon is taken as the first energy at which ε₁ rises through zero with an ε₂ under 2, or under 5 if that zero is sharp. The strongest peak of energy loss can lie far higher. Over 8 eV ε₁ often grazes zero, so the plasmon can be many eV wide, and another zero could have counted. Its energy hasn't been tested against measurement."], "structure": {"cell": {"a": 7.677, "c": 4.06}, "sites": [["Mg", "3f", 0.3623, 0, 0], ["Mg", "3g", 0.7655, 0, 0.5], ["Pd", "1a", 0, 0, 0], ["Bi", "2d", "1/3", "2/3", 0.5]], "relaxed_in": "r²SCAN", "starting_structure": "a calculated one from the Alexandria database"}, "values": {"unscreened_plasma_energy_of_free_electrons_eV": 4.35, "least_unscreened_plasma_energy_over_polarisations_eV": 3.55, "polarisation_of_plasmon_and_onset": "along c", "lowest_plasmon_eV": 12.6, "interband_onset_eV": null, "reflectance_percent": {"450 nm": 57, "550 nm": 58, "633 nm": 57, "650 nm": 57}, "permittivity_at_633_nm": {"ε1": 4.1, "ε2": 24}, "interband_ε2": {"0.5 eV": 18, "0.75 eV": 13, "1 eV": 21, "1.25 eV": 25, "1.5 eV": 22, "2 eV": 24, "3 eV": 15, "5 eV": 4.8}, "colour_CIELAB": {"L*": 81, "a*": -2, "b*": 1, "C*": 2}, "sunlight_absorbed_by_an_opaque_piece_percent": 43, "daylight_through_a_10_nm_film_percent": 18, "width_of_hyperbolic_range_eV": 0.0, "absorption_of_a_small_sphere_in_water_um2_per_um3": {"400 to 700 nm": 15, "700 to 1350 nm": 4.7}, "mean_interband_ε2_from_800_to_2500_nm": 20}, "ground_state": {"method": "r²SCAN", "program": "dft", "energy_above_hull_meV_per_atom": 32, "magnetic_order": "none"}, "notes_on_the_results": {"notes": ["The free electrons' plasma energy is 4.35 eV (3.5 across c and 5.6 along c). The plasmon is given for light polarised along c, where the crystal conducts best. That polarisation's ε₁ first rises through zero at 0.96 eV, but with an ε₂ of 24 that is too damped to count as a plasmon. The lowest zero that is sharp, or has little loss, is the plasmon at 12.60 eV.", "Up to 8 eV, the mean ε₂ of the transitions between bands has local peaks of 28 at 1.2 eV and 26 at 1.6 eV. For light polarised along c, the ε₂ of the transitions between bands is already over 1 at 0.3 eV, the lowest energy that is looked at, so no onset is given. A clear window, in which it stays under 1 just above the plasmon, is looked for only where the plasmon lies under 5 eV.", "At 633 nm, by axis, ε is 10 + 28i across c and −7.6 + 16i along c. Depending on the polarisation, it reflects 55% across c and 61% along c, a contrast of 6 points.", "The absorption of a small sphere of it in water has no strong, clear peak between 0.5 and 5 eV, but rises to 102 μm² per μm³ by 5 eV. The sphere's plasmon needs ε₁ near −3.5 and a small ε₂.", "From 1.58 eV to 2.28 eV, ε₁ is negative for one polarisation and positive for another, and that is the widest of several such stretches. But to count as hyperbolic it has to be larger in size than ε₂ in both, and no such range is 0.05 eV wide. Within that stretch it comes nearest at 1.83 eV, where ε is 11 + 25i across c and −8.8 + 20i along c."]}, "run_times": {"this_property": ["r²SCAN single point with independent-particle optics (9 atoms, 396 k-points, 119 bands, k·p interpolation between the k-points): 82 s on 4 vCPUs (AMD EPYC)."]}}